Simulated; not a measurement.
{"formula": "C13H13Cl2NO", "space_group": "P2_1", "property": "Bader charges", "method": {"name": "r²SCAN+rVV10, with Bader's analysis of the density", "program": "our DFT code", "known_error": "In our tests on over 100 crystals, our DFT code's and VASP's mean charges of an element differed by 0.01 e in the median, and by about 0.3 e at most, in perchlorates, where our DFT code's match a calculation with all the electrons."}, "notes": ["Sites are numbered by element in the order of the structure's list, and are given only where an element's atoms differ by 0.05 e or more.", "A Bader charge is not an oxidation state: in a salt it's usually smaller, and in an alloy it also counts how the atoms share the space.", "Our own script averages the atoms' charges, and gives any maximum of the density on a bond between two like atoms of a non-metal or metalloid to those atoms.", "The remaining notes are on the crystal's structure and ground state.", "In a crystal of molecules, the gap in r²SCAN+rVV10 was typically 35 to 45% narrower than by G₀W₀ in our tests."], "values": {"mean_charges_e": {"C": 0.09, "H": 0.05, "O": -0.73, "N": -0.55, "Cl": -0.24}, "charges_of_unlike_sites_e": {"C1": 0.06, "C2": 0.02, "C3": 0.04, "C4": 0.06, "C5": 0.36, "C6": 0.01, "C7": 0.01, "C8": 0.31, "C9": -0.09, "C10": -0.03, "C11": 0.43, "C12": -0.04, "C13": -0.03, "H1": 0.08, "H2": 0.1, "H3": 0.05, "H4": 0.04, "H5": 0.07, "H6": 0.04, "H7": 0.06, "H8": 0.04, "H9": 0.02, "H10": 0.03, "H11": 0.03, "H12": 0.07, "H13": 0.04}, "mean_basin_volumes_Å3": {"C": 9.6, "H": 6.4, "O": 12.7, "N": 9.8, "Cl": 30.5}}, "structure": {"cell": {"a": 10.347, "b": 5.466, "c": 10.83, "beta": 105.37}, "sites": [["C", "2a", 0.0179, 0, 0.228], ["C", "2a", 0.0302, 0.3977, 0.3892], ["C", "2a", 0.0917, 0.793, 0.6728], ["C", "2a", 0.1006, 0.5946, 0.7548], ["C", "2a", 0.1424, 0.0968, 0.2922], ["C", "2a", 0.1482, 0.3021, 0.3708], ["C", "2a", 0.2812, 0.4217, 0.4298], ["C", "2a", 0.3019, 0.1158, 0.1679], ["C", "2a", 0.3528, 0.8896, 0.9913], ["C", "2a", 0.368, 0.3542, 0.2325], ["C", "2a", 0.3881, 0.306, 0.376], ["C", "2a", 0.3924, 0.9575, 0.1138], ["C", "2a", 0.475, 0.3841, 0.7999], ["H", "2a", 0.033, 0.5574, 0.4491], ["H", "2a", 0.1962, 0.5163, 0.8047], ["H", "2a", 0.2106, 0.1541, 0.0929], ["H", "2a", 0.2561, 0.9447, 0.9304], ["H", "2a", 0.2739, 0.618, 0.4098], ["H", "2a", 0.3076, 0.3993, 0.534], ["H", "2a", 0.3034, 0.5123, 0.2006], ["H", "2a", 0.4163, 0.7773, 0.9492], ["H", "2a", 0.4152, 0.5441, 0.7594], ["H", "2a", 0.4186, 0.2733, 0.8514], ["H", "2a", 0.4626, 0.3877, 0.2093], ["H", "2a", 0.489, 0.3459, 0.4346], ["H", "2a", 0.4885, 0.28, 0.7181], ["O", "2a", 0.3702, 0.0431, 0.3832], ["N", "2a", 0.2619, 0.9883, 0.2739], ["Cl", "2a", 0.0109, 0.7619, 0.1203], ["Cl", "2a", 0.2373, 0.9188, 0.6481]], "relaxed_in": "r²SCAN+rVV10", "starting_structure": "a measured one from the Crystallography Open Database"}, "ground_state": {"method": "r²SCAN+rVV10", "program": "our DFT code", "energy_above_hull_meV_per_atom": 304, "magnetic_order": "none"}, "run_times": {"this_property": ["Our DFT code, r²SCAN+rVV10 single point with Bader charges (60 atoms, 72 k-points): 38 s on 16 vCPUs (AMD EPYC)."]}}